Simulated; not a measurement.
{"series": "A molecule breaks one of a surface atom's bonds (the etchant: HF; the surface: amorphous SiO₂ with 2.1 OSiMe₃ and 2.1 OH per nm²; the site: 2; the bond: to OH; the atom's end groups: (OH); the atom's bonds to the solid: 3)", "what_changes": "the proton's relay", "about": "These values are gathered from the members' own records, and the series may have further members that aren't given here. A pair of members is compared in the methods that have both. The methods disagree on it if two put it in opposite orders, each by more than any stated margin, and it's otherwise too close to tell if one is within that margin. Signs are counted likewise. A percentage is null where the mean size is within the margin. Agreement between methods doesn't show that they're right.", "quantities": [{"quantity": "the barrier from the lowest earlier minimum on the surface to the saddle, in eV", "methods_and_checks": ["Plane-wave PAW DFT on slabs in VASP 6.6.1, with no zero-point terms. A learned potential proposed the structures, r²SCAN+rVV10 converged them, and any other method is a single point on those. Where 17 saddles from the same search were set against experiments, mostly for small molecules on silicon and metals, r²SCAN+rVV10's energy from the gas was off by 0.38 eV on average (70% of their mean size), and too low in 16. Against seven measured activation energies of eliminations from silanes, halodisilanes and germanes in the gas, r²SCAN+rVV10 with zero-point terms was off by 0.18 eV on average (8%), and missed our mark on the changes between like reactions (0.28 eV off, or about 100% of their mean size). On those molecules ωB97M-V (7%) and CCSD(T) (5%) met our marks. The highest step of one atom's removal didn't predict the measured activation energies of eight whole etches of Si and SiO₂, and missed our mark. Three of those, all by halogens or their atoms, had a stage for which no path to a stable product was found, and the other five were off by 0.8 eV on average (about 80%). These checks, and any counts of repeated searches, are from calculations in our DFT code, another code. The quickest 26 of 28 steps that were searched afresh in both codes had the same sort of outcome, though in one a search found only a part of the path. Their r²SCAN+rVV10 barriers and other energies differed by a mean 0.018 eV (under 2%), and by at most 0.05 eV but for two reaction energies (0.13 and 0.28 eV), whose searches probably found different products. The other 2 weren't compared. RPBE has no dispersion term, so can put a state that dispersion binds, as it does a large adsorbed molecule, far too high. The methods' agreement is therefore also counted without it. A value “on a cluster” is a hybrid's on the slab, corrected to the named method on a cluster that is cut from it, and so isn't independent of that hybrid's."], "members": [{"member": "HF", "note": "Its own record lists a doubt.", "r²SCAN+rVV10": 0.95, "CCSD(T) on a cluster": 1.0, "HSE06-D3(BJ)": 1.03, "rev-vdW-DF2": 0.96, "RPBE": 0.97, "ωB97M-V on a cluster": 0.93}, {"member": "H₂O", "note": "Its own record lists a doubt.", "r²SCAN+rVV10": 0.71, "CCSD(T) on a cluster": 0.97, "HSE06-D3(BJ)": 0.93, "rev-vdW-DF2": 0.82, "RPBE": 1.49, "ωB97M-V on a cluster": 0.9}, {"member": "NH₃", "note": "Its own record lists a doubt. In its adsorbed complex a proton is shared or has passed to a base.", "r²SCAN+rVV10": 1.0, "CCSD(T) on a cluster": 0.93, "HSE06-D3(BJ)": 1.04, "rev-vdW-DF2": 1.03, "RPBE": 1.02, "ωB97M-V on a cluster": 0.93}, {"member": "none", "note": "Its own record lists a doubt.", "r²SCAN+rVV10": 1.14, "CCSD(T) on a cluster": 1.33, "HSE06-D3(BJ)": 1.19, "rev-vdW-DF2": 1.06, "RPBE": 1.23, "ωB97M-V on a cluster": 1.2}], "agreement": {"margin": 0.03, "all methods but CCSD(T) on a cluster and RPBE and ωB97M-V on a cluster": {"on_each_member's_sign": {"agree": 4, "disagree": 0}, "on_each_pair's_order": {"agree": 4, "disagree": 0, "too_close_to_tell": 2}}, "all methods": {"on_each_member's_sign": {"agree": 4, "disagree": 0}, "on_each_pair's_order": {"agree": 1, "disagree": 4, "too_close_to_tell": 1}}, "HSE06-D3(BJ) against r²SCAN+rVV10": {"on_each_member's_sign": {"agree": 4, "disagree": 0}, "on_each_pair's_order": {"agree": 5, "disagree": 0, "too_close_to_tell": 1}, "mean_difference": 0.0975, "mean_absolute_difference_as_percent_of_the_mean_size": 10.3, "mean_absolute_difference_in_changes_between_members_as_percent_of_their_mean_size": 42.5}, "rev-vdW-DF2 against r²SCAN+rVV10": {"on_each_member's_sign": {"agree": 4, "disagree": 0}, "on_each_pair's_order": {"agree": 5, "disagree": 0, "too_close_to_tell": 1}, "mean_difference": 0.0175, "mean_absolute_difference_as_percent_of_the_mean_size": 6.1, "mean_absolute_difference_in_changes_between_members_as_percent_of_their_mean_size": 44.0}, "CCSD(T) on a cluster against r²SCAN+rVV10": {"on_each_member's_sign": {"agree": 4, "disagree": 0}, "on_each_pair's_order": {"agree": 3, "disagree": 2, "too_close_to_tell": 1}, "mean_difference": 0.108, "mean_absolute_difference_as_percent_of_the_mean_size": 15.0, "mean_absolute_difference_in_changes_between_members_as_percent_of_their_mean_size": 84.3}, "RPBE against r²SCAN+rVV10": {"on_each_member's_sign": {"agree": 4, "disagree": 0}, "on_each_pair's_order": {"agree": 3, "disagree": 3}, "mean_difference": 0.228, "mean_absolute_difference_as_percent_of_the_mean_size": 23.9, "mean_absolute_difference_in_changes_between_members_as_percent_of_their_mean_size": 175.4}, "ωB97M-V on a cluster against r²SCAN+rVV10": {"on_each_member's_sign": {"agree": 4, "disagree": 0}, "on_each_pair's_order": {"agree": 3, "disagree": 0, "too_close_to_tell": 3}, "mean_difference": 0.04, "mean_absolute_difference_as_percent_of_the_mean_size": 8.9, "mean_absolute_difference_in_changes_between_members_as_percent_of_their_mean_size": 64.2}}}, {"quantity": "the largest rise on the whole way from the reactants to the products, any desorption included, in eV", "methods_and_checks": ["Plane-wave PAW DFT on slabs in VASP 6.6.1, with no zero-point terms. A learned potential proposed the structures, r²SCAN+rVV10 converged them, and any other method is a single point on those. Where 17 saddles from the same search were set against experiments, mostly for small molecules on silicon and metals, r²SCAN+rVV10's energy from the gas was off by 0.38 eV on average (70% of their mean size), and too low in 16. Against seven measured activation energies of eliminations from silanes, halodisilanes and germanes in the gas, r²SCAN+rVV10 with zero-point terms was off by 0.18 eV on average (8%), and missed our mark on the changes between like reactions (0.28 eV off, or about 100% of their mean size). On those molecules ωB97M-V (7%) and CCSD(T) (5%) met our marks. The highest step of one atom's removal didn't predict the measured activation energies of eight whole etches of Si and SiO₂, and missed our mark. Three of those, all by halogens or their atoms, had a stage for which no path to a stable product was found, and the other five were off by 0.8 eV on average (about 80%). These checks, and any counts of repeated searches, are from calculations in our DFT code, another code. The quickest 26 of 28 steps that were searched afresh in both codes had the same sort of outcome, though in one a search found only a part of the path. Their r²SCAN+rVV10 barriers and other energies differed by a mean 0.018 eV (under 2%), and by at most 0.05 eV but for two reaction energies (0.13 and 0.28 eV), whose searches probably found different products. The other 2 weren't compared. RPBE has no dispersion term, so can put a state that dispersion binds, as it does a large adsorbed molecule, far too high. The methods' agreement is therefore also counted without it. A value “on a cluster” is a hybrid's on the slab, corrected to the named method on a cluster that is cut from it, and so isn't independent of that hybrid's."], "members": [{"member": "HF", "note": "Its own record lists a doubt. It includes the relay's own desorption.", "r²SCAN+rVV10": 1.11, "CCSD(T) on a cluster": 1.0, "HSE06-D3(BJ)": 1.03, "rev-vdW-DF2": 0.96, "RPBE": 0.97, "ωB97M-V on a cluster": 0.93}, {"member": "H₂O", "note": "Its own record lists a doubt. It includes the relay's own desorption.", "r²SCAN+rVV10": 1.21, "CCSD(T) on a cluster": 1.05, "HSE06-D3(BJ)": 1.12, "rev-vdW-DF2": 1.1, "RPBE": 1.49, "ωB97M-V on a cluster": 1.07}, {"member": "NH₃", "note": "Its own record lists a doubt. In its adsorbed complex a proton is shared or has passed to a base. It includes the relay's own desorption.", "r²SCAN+rVV10": 1.41, "CCSD(T) on a cluster": 1.11, "HSE06-D3(BJ)": 1.33, "rev-vdW-DF2": 1.34, "RPBE": 1.02, "ωB97M-V on a cluster": 1.22}, {"member": "none", "note": "Its own record lists a doubt.", "r²SCAN+rVV10": 1.14, "CCSD(T) on a cluster": 1.33, "HSE06-D3(BJ)": 1.19, "rev-vdW-DF2": 1.06, "RPBE": 1.23, "ωB97M-V on a cluster": 1.2}], "agreement": {"margin": 0.03, "all methods but CCSD(T) on a cluster and RPBE and ωB97M-V on a cluster": {"on_each_member's_sign": {"agree": 4, "disagree": 0}, "on_each_pair's_order": {"agree": 4, "disagree": 1, "too_close_to_tell": 1}}, "all methods": {"on_each_member's_sign": {"agree": 4, "disagree": 0}, "on_each_pair's_order": {"agree": 2, "disagree": 3, "too_close_to_tell": 1}}, "HSE06-D3(BJ) against r²SCAN+rVV10": {"on_each_member's_sign": {"agree": 4, "disagree": 0}, "on_each_pair's_order": {"agree": 4, "disagree": 1, "too_close_to_tell": 1}, "mean_difference": -0.05, "mean_absolute_difference_as_percent_of_the_mean_size": 6.2, "mean_absolute_difference_in_changes_between_members_as_percent_of_their_mean_size": 43.3}, "rev-vdW-DF2 against r²SCAN+rVV10": {"on_each_member's_sign": {"agree": 4, "disagree": 0}, "on_each_pair's_order": {"agree": 5, "disagree": 0, "too_close_to_tell": 1}, "mean_difference": -0.102, "mean_absolute_difference_as_percent_of_the_mean_size": 8.4, "mean_absolute_difference_in_changes_between_members_as_percent_of_their_mean_size": 27.8}, "CCSD(T) on a cluster against r²SCAN+rVV10": {"on_each_member's_sign": {"agree": 4, "disagree": 0}, "on_each_pair's_order": {"agree": 3, "disagree": 2, "too_close_to_tell": 1}, "mean_difference": -0.095, "mean_absolute_difference_as_percent_of_the_mean_size": 15.6, "mean_absolute_difference_in_changes_between_members_as_percent_of_their_mean_size": 156.7}, "RPBE against r²SCAN+rVV10": {"on_each_member's_sign": {"agree": 4, "disagree": 0}, "on_each_pair's_order": {"agree": 3, "disagree": 2, "too_close_to_tell": 1}, "mean_difference": -0.04, "mean_absolute_difference_as_percent_of_the_mean_size": 18.5, "mean_absolute_difference_in_changes_between_members_as_percent_of_their_mean_size": 230.9}, "ωB97M-V on a cluster against r²SCAN+rVV10": {"on_each_member's_sign": {"agree": 4, "disagree": 0}, "on_each_pair's_order": {"agree": 3, "disagree": 1, "too_close_to_tell": 2}, "mean_difference": -0.112, "mean_absolute_difference_as_percent_of_the_mean_size": 11.7, "mean_absolute_difference_in_changes_between_members_as_percent_of_their_mean_size": 81.4}}}, {"quantity": "the saddle's energy from the gas, in eV", "methods_and_checks": ["Plane-wave PAW DFT on slabs in VASP 6.6.1, with no zero-point terms. A learned potential proposed the structures, r²SCAN+rVV10 converged them, and any other method is a single point on those. Where 17 saddles from the same search were set against experiments, mostly for small molecules on silicon and metals, r²SCAN+rVV10's energy from the gas was off by 0.38 eV on average (70% of their mean size), and too low in 16. Against seven measured activation energies of eliminations from silanes, halodisilanes and germanes in the gas, r²SCAN+rVV10 with zero-point terms was off by 0.18 eV on average (8%), and missed our mark on the changes between like reactions (0.28 eV off, or about 100% of their mean size). On those molecules ωB97M-V (7%) and CCSD(T) (5%) met our marks. The highest step of one atom's removal didn't predict the measured activation energies of eight whole etches of Si and SiO₂, and missed our mark. Three of those, all by halogens or their atoms, had a stage for which no path to a stable product was found, and the other five were off by 0.8 eV on average (about 80%). These checks, and any counts of repeated searches, are from calculations in our DFT code, another code. The quickest 26 of 28 steps that were searched afresh in both codes had the same sort of outcome, though in one a search found only a part of the path. Their r²SCAN+rVV10 barriers and other energies differed by a mean 0.018 eV (under 2%), and by at most 0.05 eV but for two reaction energies (0.13 and 0.28 eV), whose searches probably found different products. The other 2 weren't compared. RPBE has no dispersion term, so can put a state that dispersion binds, as it does a large adsorbed molecule, far too high. The methods' agreement is therefore also counted without it. A value “on a cluster” is a hybrid's on the slab, corrected to the named method on a cluster that is cut from it, and so isn't independent of that hybrid's."], "members": [{"member": "HF", "note": "Its own record lists a doubt.", "r²SCAN+rVV10": -0.23, "CCSD(T) on a cluster": 0.06, "HSE06-D3(BJ)": 0.02, "rev-vdW-DF2": -0.08, "RPBE": 0.66, "ωB97M-V on a cluster": -0.05}, {"member": "H₂O", "note": "Its own record lists a doubt.", "r²SCAN+rVV10": -0.5, "CCSD(T) on a cluster": -0.02, "HSE06-D3(BJ)": -0.18, "rev-vdW-DF2": -0.3, "RPBE": 0.94, "ωB97M-V on a cluster": -0.17}, {"member": "NH₃", "note": "Its own record lists a doubt. In its adsorbed complex a proton is shared or has passed to a base.", "r²SCAN+rVV10": -0.56, "CCSD(T) on a cluster": -0.28, "HSE06-D3(BJ)": -0.36, "rev-vdW-DF2": -0.41, "RPBE": 0.68, "ωB97M-V on a cluster": -0.37}, {"member": "none", "note": "Its own record lists a doubt.", "r²SCAN+rVV10": 0.57, "CCSD(T) on a cluster": 0.88, "HSE06-D3(BJ)": 0.74, "rev-vdW-DF2": 0.57, "RPBE": 1.06, "ωB97M-V on a cluster": 0.74}], "agreement": {"margin": 0.03, "all methods but CCSD(T) on a cluster and RPBE and ωB97M-V on a cluster": {"on_each_member's_sign": {"agree": 3, "disagree": 0, "too_close_to_tell": 1}, "on_each_pair's_order": {"agree": 6, "disagree": 0}}, "all methods": {"on_each_member's_sign": {"agree": 1, "disagree": 3}, "on_each_pair's_order": {"agree": 4, "disagree": 1, "too_close_to_tell": 1}}, "HSE06-D3(BJ) against r²SCAN+rVV10": {"on_each_member's_sign": {"agree": 3, "disagree": 0, "too_close_to_tell": 1}, "on_each_pair's_order": {"agree": 6, "disagree": 0}, "mean_difference": 0.235, "mean_absolute_difference_as_percent_of_the_mean_size": 50.5, "mean_absolute_difference_in_changes_between_members_as_percent_of_their_mean_size": 13.7}, "rev-vdW-DF2 against r²SCAN+rVV10": {"on_each_member's_sign": {"agree": 4, "disagree": 0}, "on_each_pair's_order": {"agree": 6, "disagree": 0}, "mean_difference": 0.125, "mean_absolute_difference_as_percent_of_the_mean_size": 26.9, "mean_absolute_difference_in_changes_between_members_as_percent_of_their_mean_size": 16.4}, "CCSD(T) on a cluster against r²SCAN+rVV10": {"on_each_member's_sign": {"agree": 2, "disagree": 1, "too_close_to_tell": 1}, "on_each_pair's_order": {"agree": 6, "disagree": 0}, "mean_difference": 0.34, "mean_absolute_difference_as_percent_of_the_mean_size": 73.1, "mean_absolute_difference_in_changes_between_members_as_percent_of_their_mean_size": 16.9}, "RPBE against r²SCAN+rVV10": {"on_each_member's_sign": {"agree": 1, "disagree": 3}, "on_each_pair's_order": {"agree": 4, "disagree": 1, "too_close_to_tell": 1}, "mean_difference": 1.02, "mean_absolute_difference_as_percent_of_the_mean_size": 218.3, "mean_absolute_difference_in_changes_between_members_as_percent_of_their_mean_size": 87.4}, "ωB97M-V on a cluster against r²SCAN+rVV10": {"on_each_member's_sign": {"agree": 4, "disagree": 0}, "on_each_pair's_order": {"agree": 6, "disagree": 0}, "mean_difference": 0.218, "mean_absolute_difference_as_percent_of_the_mean_size": 46.8, "mean_absolute_difference_in_changes_between_members_as_percent_of_their_mean_size": 13.4}}}, {"quantity": "the adsorption energy, in eV", "methods_and_checks": ["Plane-wave PAW DFT on slabs in VASP 6.6.1, with no zero-point terms. A learned potential proposed the structures, r²SCAN+rVV10 converged them, and any other method is a single point on those. Where 17 saddles from the same search were set against experiments, mostly for small molecules on silicon and metals, r²SCAN+rVV10's energy from the gas was off by 0.38 eV on average (70% of their mean size), and too low in 16. Against seven measured activation energies of eliminations from silanes, halodisilanes and germanes in the gas, r²SCAN+rVV10 with zero-point terms was off by 0.18 eV on average (8%), and missed our mark on the changes between like reactions (0.28 eV off, or about 100% of their mean size). On those molecules ωB97M-V (7%) and CCSD(T) (5%) met our marks. The highest step of one atom's removal didn't predict the measured activation energies of eight whole etches of Si and SiO₂, and missed our mark. Three of those, all by halogens or their atoms, had a stage for which no path to a stable product was found, and the other five were off by 0.8 eV on average (about 80%). These checks, and any counts of repeated searches, are from calculations in our DFT code, another code. The quickest 26 of 28 steps that were searched afresh in both codes had the same sort of outcome, though in one a search found only a part of the path. Their r²SCAN+rVV10 barriers and other energies differed by a mean 0.018 eV (under 2%), and by at most 0.05 eV but for two reaction energies (0.13 and 0.28 eV), whose searches probably found different products. The other 2 weren't compared. RPBE has no dispersion term, so can put a state that dispersion binds, as it does a large adsorbed molecule, far too high. The methods' agreement is therefore also counted without it. A value “on a cluster” is a hybrid's on the slab, corrected to the named method on a cluster that is cut from it, and so isn't independent of that hybrid's."], "members": [{"member": "HF", "note": "Its own record lists a doubt.", "r²SCAN+rVV10": -1.18, "CCSD(T) on a cluster": -0.94, "HSE06-D3(BJ)": -1.01, "rev-vdW-DF2": -1.04, "RPBE": -0.31, "ωB97M-V on a cluster": -0.98}, {"member": "H₂O", "note": "Its own record lists a doubt.", "r²SCAN+rVV10": -1.22, "CCSD(T) on a cluster": -1.0, "HSE06-D3(BJ)": -1.11, "rev-vdW-DF2": -1.12, "RPBE": -0.55, "ωB97M-V on a cluster": -1.07}, {"member": "NH₃", "note": "Its own record lists a doubt. In its adsorbed complex a proton is shared or has passed to a base.", "r²SCAN+rVV10": -1.56, "CCSD(T) on a cluster": -1.21, "HSE06-D3(BJ)": -1.4, "rev-vdW-DF2": -1.44, "RPBE": -0.34, "ωB97M-V on a cluster": -1.31}, {"member": "none", "note": "Its own record lists a doubt.", "r²SCAN+rVV10": -0.57, "CCSD(T) on a cluster": -0.45, "HSE06-D3(BJ)": -0.46, "rev-vdW-DF2": -0.48, "RPBE": -0.16, "ωB97M-V on a cluster": -0.46}], "agreement": {"margin": 0.03, "all methods but CCSD(T) on a cluster and RPBE and ωB97M-V on a cluster": {"on_each_member's_sign": {"agree": 4, "disagree": 0}, "on_each_pair's_order": {"agree": 6, "disagree": 0}}, "all methods": {"on_each_member's_sign": {"agree": 4, "disagree": 0}, "on_each_pair's_order": {"agree": 4, "disagree": 1, "too_close_to_tell": 1}}, "HSE06-D3(BJ) against r²SCAN+rVV10": {"on_each_member's_sign": {"agree": 4, "disagree": 0}, "on_each_pair's_order": {"agree": 6, "disagree": 0}, "mean_difference": 0.137, "mean_absolute_difference_as_percent_of_the_mean_size": 12.1, "mean_absolute_difference_in_changes_between_members_as_percent_of_their_mean_size": 7.6}, "rev-vdW-DF2 against r²SCAN+rVV10": {"on_each_member's_sign": {"agree": 4, "disagree": 0}, "on_each_pair's_order": {"agree": 6, "disagree": 0}, "mean_difference": 0.112, "mean_absolute_difference_as_percent_of_the_mean_size": 9.9, "mean_absolute_difference_in_changes_between_members_as_percent_of_their_mean_size": 5.6}, "CCSD(T) on a cluster against r²SCAN+rVV10": {"on_each_member's_sign": {"agree": 4, "disagree": 0}, "on_each_pair's_order": {"agree": 6, "disagree": 0}, "mean_difference": 0.232, "mean_absolute_difference_as_percent_of_the_mean_size": 20.5, "mean_absolute_difference_in_changes_between_members_as_percent_of_their_mean_size": 23.6}, "RPBE against r²SCAN+rVV10": {"on_each_member's_sign": {"agree": 4, "disagree": 0}, "on_each_pair's_order": {"agree": 4, "disagree": 1, "too_close_to_tell": 1}, "mean_difference": 0.792, "mean_absolute_difference_as_percent_of_the_mean_size": 70.0, "mean_absolute_difference_in_changes_between_members_as_percent_of_their_mean_size": 87.4}, "ωB97M-V on a cluster against r²SCAN+rVV10": {"on_each_member's_sign": {"agree": 4, "disagree": 0}, "on_each_pair's_order": {"agree": 6, "disagree": 0}, "mean_difference": 0.177, "mean_absolute_difference_as_percent_of_the_mean_size": 15.7, "mean_absolute_difference_in_changes_between_members_as_percent_of_their_mean_size": 15.6}}}, {"quantity": "the reaction energy, in eV", "methods_and_checks": ["Plane-wave PAW DFT on slabs in VASP 6.6.1, with no zero-point terms. A learned potential proposed the structures, r²SCAN+rVV10 converged them, and any other method is a single point on those. Where 17 saddles from the same search were set against experiments, mostly for small molecules on silicon and metals, r²SCAN+rVV10's energy from the gas was off by 0.38 eV on average (70% of their mean size), and too low in 16. Against seven measured activation energies of eliminations from silanes, halodisilanes and germanes in the gas, r²SCAN+rVV10 with zero-point terms was off by 0.18 eV on average (8%), and missed our mark on the changes between like reactions (0.28 eV off, or about 100% of their mean size). On those molecules ωB97M-V (7%) and CCSD(T) (5%) met our marks. The highest step of one atom's removal didn't predict the measured activation energies of eight whole etches of Si and SiO₂, and missed our mark. Three of those, all by halogens or their atoms, had a stage for which no path to a stable product was found, and the other five were off by 0.8 eV on average (about 80%). These checks, and any counts of repeated searches, are from calculations in our DFT code, another code. The quickest 26 of 28 steps that were searched afresh in both codes had the same sort of outcome, though in one a search found only a part of the path. Their r²SCAN+rVV10 barriers and other energies differed by a mean 0.018 eV (under 2%), and by at most 0.05 eV but for two reaction energies (0.13 and 0.28 eV), whose searches probably found different products. The other 2 weren't compared. RPBE has no dispersion term, so can put a state that dispersion binds, as it does a large adsorbed molecule, far too high. The methods' agreement is therefore also counted without it. A value “on a cluster” is a hybrid's on the slab, corrected to the named method on a cluster that is cut from it, and so isn't independent of that hybrid's. A relay comes back unchanged, so it can't change this energy. Any differences here only show which forms of the surface and the product each case's search found."], "members": [{"member": "HF", "note": "Its own record lists a doubt.", "r²SCAN+rVV10": -0.15, "CCSD(T) on a cluster": -0.09, "HSE06-D3(BJ)": -0.07, "rev-vdW-DF2": -0.09, "RPBE": -0.22, "ωB97M-V on a cluster": -0.09}, {"member": "H₂O", "note": "Its own record lists a doubt. It's to the lowest product found. The path's own is -0.11 eV in r²SCAN+rVV10.", "r²SCAN+rVV10": -0.2, "HSE06-D3(BJ)": -0.17, "rev-vdW-DF2": -0.16, "RPBE": -0.35}, {"member": "NH₃", "note": "Its own record lists a doubt. In its adsorbed complex a proton is shared or has passed to a base.", "r²SCAN+rVV10": -0.15, "CCSD(T) on a cluster": -0.1, "HSE06-D3(BJ)": -0.07, "rev-vdW-DF2": -0.1, "RPBE": -0.23, "ωB97M-V on a cluster": -0.09}, {"member": "none", "note": "Its own record lists a doubt.", "r²SCAN+rVV10": -0.15, "CCSD(T) on a cluster": -0.1, "HSE06-D3(BJ)": -0.07, "rev-vdW-DF2": -0.1, "RPBE": -0.23, "ωB97M-V on a cluster": -0.09}], "agreement": {"margin": 0.03, "all methods but CCSD(T) on a cluster and RPBE and ωB97M-V on a cluster": {"on_each_member's_sign": {"agree": 4, "disagree": 0}, "on_each_pair's_order": {"agree": 3, "disagree": 0, "too_close_to_tell": 3}}, "all methods": {"on_each_member's_sign": {"agree": 4, "disagree": 0}, "on_each_pair's_order": {"agree": 3, "disagree": 0, "too_close_to_tell": 3}}, "HSE06-D3(BJ) against r²SCAN+rVV10": {"on_each_member's_sign": {"agree": 4, "disagree": 0}, "on_each_pair's_order": {"agree": 3, "disagree": 0, "too_close_to_tell": 3}, "mean_difference": 0.0675, "mean_absolute_difference_as_percent_of_the_mean_size": 41.5, "mean_absolute_difference_in_changes_between_members_as_percent_of_their_mean_size": null}, "rev-vdW-DF2 against r²SCAN+rVV10": {"on_each_member's_sign": {"agree": 4, "disagree": 0}, "on_each_pair's_order": {"agree": 3, "disagree": 0, "too_close_to_tell": 3}, "mean_difference": 0.05, "mean_absolute_difference_as_percent_of_the_mean_size": 30.8, "mean_absolute_difference_in_changes_between_members_as_percent_of_their_mean_size": null}, "RPBE against r²SCAN+rVV10": {"on_each_member's_sign": {"agree": 4, "disagree": 0}, "on_each_pair's_order": {"agree": 3, "disagree": 0, "too_close_to_tell": 3}, "mean_difference": -0.095, "mean_absolute_difference_as_percent_of_the_mean_size": 58.5, "mean_absolute_difference_in_changes_between_members_as_percent_of_their_mean_size": null}, "CCSD(T) on a cluster against r²SCAN+rVV10": {"on_each_member's_sign": {"agree": 3, "disagree": 0}, "on_each_pair's_order": {"agree": 0, "disagree": 0, "too_close_to_tell": 3}, "mean_difference": 0.0533, "mean_absolute_difference_as_percent_of_the_mean_size": 35.6, "mean_absolute_difference_in_changes_between_members_as_percent_of_their_mean_size": null}, "ωB97M-V on a cluster against r²SCAN+rVV10": {"on_each_member's_sign": {"agree": 3, "disagree": 0}, "on_each_pair's_order": {"agree": 0, "disagree": 0, "too_close_to_tell": 3}, "mean_difference": 0.06, "mean_absolute_difference_as_percent_of_the_mean_size": 40.0, "mean_absolute_difference_in_changes_between_members_as_percent_of_their_mean_size": null}}}]}